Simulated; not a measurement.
{"formula": "Sc2WO6", "space_group": "P4_2/mnm", "property": "point defect", "of": {"defect": "Mg on Sc's site"}, "method": {"name": "r²SCAN supercell at one k-point, searched from several starting structures in PBEsol, relaxed in VASP, given its energies by single points in our DFT code, corrected for its size, and set against HSE06's band edges", "program": "VASP 6.6.1 for the supercells' structures, with our DFT code for their energies, our DFT code for the band edges and the permittivity, and pydefect 0.10.1 for the correction", "known_error": "Twenty-four acceptors' levels were 0.26 eV from measured ones on average, and mostly too deep, and localised holes were up to 0.8 eV too deep; formation energies were 0.5 eV off for Schottky and Frenkel pairs, nearly all in halides, and a like calculation of neutral oxygen vacancies was 0.8 eV off. All those tests but the oxygen vacancies' had VASP's energies for the supercells, and not our DFT code's. The cells weren't relaxed again in our DFT code, which would usually change the energies only slightly. A capture's relaxation and emission peak are more sensitive to that."}, "notes": ["Charges from +1 to −1 were calculated, in a supercell of 72 atoms whose images lie 9.5 Å apart. There, at one mean-value k-point, away from Γ, VASP relaxed nine defect structures with PBEsol, and then, with r²SCAN, the best at each charge that the defect held. A relaxation stops, often at its first step in the second functional, once it is predicted to gain under 4 meV more in the first or 8 meV in the second, and that gain is counted. One that runs out of steps may have up to 50 meV left. The size correction (after Kumagai and Oba) uses a static permittivity of 34.", "Only the nearest neighbours are listed, so longer bonds may be left out. In such a compound of W, HSE06's gap may be too wide as well as too narrow, and the levels' depths err with it. The edges' error also passes into the formation energies of charged states, and of those with a shallow or localised carrier.", "The remaining notes are on the crystal's structure and ground state.", "The gap in r²SCAN is typically 20 to 30% too narrow, by our tests.", "With spin–orbit coupling a gap in r²SCAN is usually too narrow, so it needn't be nearer the real one than the gap without."], "caution": "Some of these results are doubtful; see the notes after them.", "values": {"host_band_gap_eV": 3.93, "stable_charges": [0, -1], "further_charges_may_be_stable": true, "transition_levels": [{"charges": "0/-1", "above_valence_band_eV": 0.67, "below_conduction_band_eV": 3.26, "kind": "hole localised at the defect"}], "formation_energy_with_fermi_level_at_valence_band_top_eV": {"0": 1.85, "-1": 2.52}, "formation_energy_with_fermi_level_in_mid_gap_eV": 0.55, "growth_for_these_energies": {"favours_the_defect": "most", "chemical_potentials_from_elements_at_0_K_eV": {"Mg": -5.46, "Sc": -8.06}, "in_equilibrium_with": ["O₂ gas at 1000 K and 1 bar", "solid Sc₆WO₁₂ from Alexandria", "solid MgWO₄ from the Materials Project"]}, "unpaired_electrons": {"0": 1, "-1": 0}, "capture_of_a_carrier": {"charge_before": 0, "captures": "electron", "zero_phonon_line_eV": 3.26, "relaxation_energy_eV": 1.38, "mean_phonon_energy_meV": 50, "huang_rhys_factor": 27.6, "classical_barrier_to_nonradiative_capture_eV": 0.65, "emission_peak_if_radiative_eV": 1.89, "emission_width_at_300_K_eV": 0.71}}, "structure": {"cell": {"a": 4.755, "c": 9.333}, "sites": [["Sc", "4e", 0, 0, 0.3336], ["W", "2a", 0, 0, 0], ["O", "4f", 0.2875, 0.2875, 0], ["O", "8j", 0.3102, 0.3102, 0.347]], "relaxed_in": "r²SCAN", "starting_structure": "a calculated one from the Alexandria database"}, "ground_state": {"method": "r²SCAN", "program": "our DFT code", "energy_above_hull_meV_per_atom": 9, "magnetic_order": "none"}, "notes_on_the_results": {"notes": ["Aligned by the mean electrostatic potential, HSE06's valence-band top lies 0.66 eV below r²SCAN's, and its conduction-band bottom 0.45 eV above r²SCAN's, whose gap is 2.81 eV with the supercell's settings. These values leave out spin–orbit coupling, which narrows the ground state's gap by 0.10 eV. Unless it is said below, a deep level stays put while those edges move, so its depth changes by that edge's shift.", "The formation energies and levels are from single points in our DFT code with r²SCAN, at the same k-point, on the structures that VASP relaxed: the perfect cell's and the defect's at charges of +1 and −1, and also as the trapped hole distorts it. The elements' energies are our DFT code's too, as the chemical potentials are. The structures, the spins, the orbitals that decide which states count and the relaxation that follows a capture are VASP's. So are r²SCAN's own gap and band edges above, and the energy by which the perfect crystal traps a carrier, which therefore compares only roughly with the energies here.", "At the level (0/−1) the hole is localised on a single O (one with 1 Mg, 1 Sc and 1 W neighbours). Its energy is taken from the orbital that it empties, in the distorted cell with that orbital filled, since r²SCAN would spread it out, and moves with the valence-band top from r²SCAN to HSE06. It isn't known whether the defect can turn positive, since no starting structure put a second hole into the first one's distortion.", "At a charge of −1, it has 6 O at 2.06 to 2.12 Å, where Sc had 6 O at 2.10 Å. At a charge of 0 the defect has the localised hole. 77% of its orbital is on one O. The O's bond to W, of 1.88 Å, lengthens by 0.30 Å, its bond to Mg, of 2.11 Å, shortens by 0.04 Å, and its bond to Sc, of 2.11 Å, lengthens by 0.04 Å.", "At a charge of 0 the defect can capture an electron from the conduction-band bottom, which frees 3.26 eV. The atoms then move, by 3.7 amu^½ Å in mass-weighted distance, and give 1.38 eV to phonons, so the emission peaks at 1.89 eV. Of that relaxation, 0.37 eV is the correction for the cell's size, mostly for the ions' polarisation beyond it. The motion and its forces are only those within the cell. By the forces that set off that motion, the phonons' mean energy is 50 meV, and so the Huang–Rhys factor is 28. That makes the band 0.62 eV wide at half its height in the cold, and 0.71 eV at 300 K. The two states' parabolas cross 0.65 eV up, which is the classical barrier to capture without light. Any error in HSE06's gap passes into these energies. Stiff modes rule the phonons' mean energy, so the Huang–Rhys factor is a lower bound. The electron is taken from its band's edge, though by this method it first traps itself in this crystal, by 0.53 eV, which would lower the zero-phonon line by as much. In our tests in GaN, this method's emission peaks were 0.15 to 0.9 eV too low.", "By this method a hole also traps itself in the perfect crystal, by 0.43 eV, so no more than the rest of its depth binds it to the defect.", "With the Fermi level at the valence-band top, the formation energy is 3.00 eV at a charge of +1. By these runs that charge is never stable, and in a larger cell the defect may not keep it.", "O₂ is taken as no richer than at 1000 K and 1 bar, and all else is at 0 K. With the Fermi level less than 1.41 eV below the conduction-band bottom its energy is below zero, so it would form until it had pushed the Fermi level back.", "The remaining notes are on the crystal's structure and ground state.", "The crystal lies 9 meV per atom above another structure of this formula, one built by analogy with a form of Sc₂TeO₆, in space group P321."]}, "run_times": {"this_property": ["Our DFT code, r²SCAN single point, 5 runs: from 6 s (18 atoms, 75 k-points) to 71 s (72 atoms, 1 k-point, charged cell) on 4 vCPUs, summing to 4.1 min.", "Our DFT code, HSE06 single point with band energies (18 atoms, 75 k-points, bands at 3 k-points): 92 s on 16 vCPUs (AMD EPYC).", "Our DFT code, r²SCAN single point with band energies (18 atoms, 108 k-points, bands at 4 k-points): 9 s on 4 vCPUs (AMD EPYC).", "Our DFT code, r²SCAN DFPT Γ-point phonons, permittivity and Born charges with their ground state (18 atoms, 64 k-points, further k-points of its own for the field's response): 36 s on 16 vCPUs (AMD EPYC).", "pydefect, finite-size charge corrections, 14 runs: 2 to 4 s each on 4 vCPUs, summing to 41 s.", "Our DFT code, r²SCAN single point with band energies (18 atoms, 108 k-points, bands at 14 k-points): 34 s on 4 vCPUs (Intel Xeon).", "Its runs, timed or not, include those on the perfect crystal, and any on an element, but not those behind its hull of competing phases."]}}